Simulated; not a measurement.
{"material": "amorphous Ho₂O₃ on GaN", "family": "amorphous insulators on GaN and silicon carbide", "design": {"channel": "GaN", "host": "Ho", "guest": null, "share": 0.1, "nitrogen": 0}, "what": "one periodic stack of amorphous Ho₂O₃ and GaN(0001), with two interfaces", "formula": "Ga120Ho40H18N120O69", "method": "Quenched from the melt with the learned potential PET-MAD, and partly relaxed in r²SCAN (our DFT code) with the channel's inner planes held. The barriers use this stack's line-up, HSE06 edges for the channel, and dielectric-dependent PBE0 edges for the vibrating glass. The channel is two mirrored halves, whose backs are capped with hydrogen and face each other across a gap.", "check_against_measurements": {"summary": "Barriers for holes were compared with 18 photoemission values from three groups, mostly of simple oxides on GaN. A change of insulator within one group's values was 0.63 eV off, against 1.03 eV for predicting no change, but among the metal oxides alone it was hardly better than predicting no change. Barriers for electrons failed the same check (1.6 eV off, no better than no change), and oxynitrides, the interface's own dipole and the other properties are unchecked.", "properties": {"barrier for holes": {"bar": "missed, with an error in a change of 0.63 eV, where 0.5 was allowed and predicting no change gives 1.03", "least_change_taken_as_resolved": "0.65 eV"}}, "failed": {"barrier for electrons": "an error in a change of 1.63 eV, against a bar of 0.50 and 1.60 for predicting no change"}}, "known_limit": "Against 12 measured cases on GaN and SiC, ten of this method's conduction edges were within about 0.8 eV, as often high as low. MgO's was about 3 eV too low, and that of an oxide of Al and Ti 1.5 eV too high. So a change in the barrier for electrons between insulators was no better than predicting none. Where our DFT code holds a lanthanide's 4f shell in the core, it uses pslibrary's PAW files with an added f projector. That projector was set by agreement with VASP, so a repeat in VASP isn't wholly independent.", "caveats": ["The learned potential treated Ho as Y. DFT has Ho with its 4f shell in the core, so the edges leave out any 4f levels.", "By our own rule, a cell is partly crystallised if its cations' strongest Bragg peak is over half a perfect crystal's. Glassy ones have 0.15 to 0.4 of it, and some lie between.", "The hybrid's gaps of these glasses can miss those of real films by about 2 eV either way. Silica's is 9.9 eV against a measured 8.9 (Afanas'ev and Stesmans, 2000), and MgO's barriers on GaN are 2.3 eV for holes and 0.1 for electrons, against a measured 1.2 and 2.8 (Supardan and colleagues, 2019)."], "quench_ps": 13.8, "partly_crystallised": false, "strongest_bragg_peak_of_the_cations": 0.221, "barriers_ev": {"electrons": 0.754, "holes": 1.336}, "r2scan_gap_at_one_k_point_ev": 2.266, "largest_force_left_ev_angstrom": 0.044, "structure_from_learned_potential": {"lattice_angstrom": [[9.567, 5.524, 0.0], [-9.567, 5.524, 0.0], [0.0, 0.0, 45.891]], "sites_fractional": [["Ga", 0.9998, 0.4985, 0.6038], ["Ga", 0.1659, 0.8375, 0.6093], ["Ga", 0.0031, 0.0112, 0.6118], ["Ga", 0.1723, 0.3366, 0.6141], ["Ga", 0.3335, 0.6623, 0.6115], ["Ga", 0.3357, 0.1661, 0.6105], ["Ga", 0.5042, 0.5013, 0.6116], ["Ga", 0.6702, 0.8349, 0.6124], ["Ga", 0.4963, 0.0011, 0.6119], ["Ga", 0.6703, 0.3394, 0.6115], ["Ga", 0.8387, 0.6731, 0.6117], ["Ga", 0.8225, 0.1622, 0.6117], ["N", 0.1678, 0.6666, 0.5972], ["N", 0.3336, 0.9997, 0.5961], ["N", 0.1708, 0.1727, 0.5975], ["N", 0.335, 0.4984, 0.5974], ["N", 0.5004, 0.8341, 0.5987], ["N", 0.5027, 0.3342, 0.597], ["N", 0.6701, 0.6689, 0.5977], ["N", 0.8319, 0.0022, 0.5972], ["N", 0.6616, 0.1682, 0.5971], ["N", 0.8371, 0.5063, 0.5965], ["N", 0.9995, 0.841, 0.597], ["N", 0.9995, 0.3299, 0.599], ["Ga", 0.1688, 0.6683, 0.5539], ["Ga", 0.3343, 0.0007, 0.5543], ["Ga", 0.1672, 0.1674, 0.5551], ["Ga", 0.3335, 0.4991, 0.5551], ["Ga", 0.5008, 0.834, 0.5556], ["Ga", 0.5001, 0.3334, 0.5549], ["Ga", 0.6668, 0.6671, 0.5552], ["Ga", 0.8329, 0.9996, 0.555], ["Ga", 0.6655, 0.1666, 0.5549], ["Ga", 0.8318, 0.5008, 0.5538], ["Ga", 0.9993, 0.8346, 0.5548], ["Ga", 0.0003, 0.3304, 0.5547], ["N", 0.0, 0.5, 0.5409], ["N", 0.1667, 0.8333, 0.5409], ["N", 0.0, 0.0, 0.5409], ["N", 0.1667, 0.3333, 0.5409], ["N", 0.3333, 0.6667, 0.5409], ["N", 0.3333, 0.1667, 0.5409], ["N", 0.5, 0.5, 0.5409], ["N", 0.6667, 0.8333, 0.5409], ["N", 0.5, 0.0, 0.5409], ["N", 0.6667, 0.3333, 0.5409], ["N", 0.8333, 0.6667, 0.5409], ["N", 0.8333, 0.1667, 0.5409], ["Ga", 0.0, 0.5, 0.4982], ["Ga", 0.1667, 0.8333, 0.4982], ["Ga", 0.0, 0.0, 0.4982], ["Ga", 0.1667, 0.3333, 0.4982], ["Ga", 0.3333, 0.6667, 0.4982], ["Ga", 0.3333, 0.1667, 0.4982], ["Ga", 0.5, 0.5, 0.4982], ["Ga", 0.6667, 0.8333, 0.4982], ["Ga", 0.5, 0.0, 0.4982], ["Ga", 0.6667, 0.3333, 0.4982], ["Ga", 0.8333, 0.6667, 0.4982], ["Ga", 0.8333, 0.1667, 0.4982], ["N", 0.1667, 0.6667, 0.4843], ["N", 0.3333, 1.0, 0.4843], ["N", 0.1667, 0.1667, 0.4843], ["N", 0.3333, 0.5, 0.4843], ["N", 0.5, 0.8333, 0.4843], ["N", 0.5, 0.3333, 0.4843], ["N", 0.6667, 0.6667, 0.4843], ["N", 0.8333, 1.0, 0.4843], ["N", 0.6667, 0.1667, 0.4843], ["N", 0.8333, 0.5, 0.4843], ["N", 0.0, 0.8333, 0.4843], ["N", 1.0, 0.3333, 0.4843], ["Ga", 0.1667, 0.6667, 0.4416], ["Ga", 0.3333, 1.0, 0.4416], ["Ga", 0.1667, 0.1667, 0.4416], ["Ga", 0.3333, 0.5, 0.4416], ["Ga", 0.5, 0.8333, 0.4416], ["Ga", 0.5, 0.3333, 0.4416], ["Ga", 0.6667, 0.6667, 0.4416], ["Ga", 0.8333, 1.0, 0.4416], ["Ga", 0.6667, 0.1667, 0.4416], ["Ga", 0.8333, 0.5, 0.4416], ["Ga", 0.0, 0.8333, 0.4416], ["Ga", 1.0, 0.3333, 0.4416], ["N", 0.0, 0.5, 0.4277], ["N", 0.1667, 0.8333, 0.4277], ["N", 0.0, 0.0, 0.4277], ["N", 0.1667, 0.3333, 0.4277], ["N", 0.3333, 0.6667, 0.4277], ["N", 0.3333, 0.1667, 0.4277], ["N", 0.5, 0.5, 0.4277], ["N", 0.6667, 0.8333, 0.4277], ["N", 0.5, 0.0, 0.4277], ["N", 0.6667, 0.3333, 0.4277], ["N", 0.8333, 0.6667, 0.4277], ["N", 0.8333, 0.1667, 0.4277], ["Ga", 0.0, 0.5, 0.385], ["Ga", 0.1667, 0.8333, 0.385], ["Ga", 0.0, 0.0, 0.385], ["Ga", 0.1667, 0.3333, 0.385], ["Ga", 0.3333, 0.6667, 0.385], ["Ga", 0.3333, 0.1667, 0.385], ["Ga", 0.5, 0.5, 0.385], ["Ga", 0.6667, 0.8333, 0.385], ["Ga", 0.5, 0.0, 0.385], ["Ga", 0.6667, 0.3333, 0.385], ["Ga", 0.8333, 0.6667, 0.385], ["Ga", 0.8333, 0.1667, 0.385], ["N", 0.1667, 0.6667, 0.3711], ["N", 0.3333, 1.0, 0.3711], ["N", 0.1667, 0.1667, 0.3711], ["N", 0.3333, 0.5, 0.3711], ["N", 0.5, 0.8333, 0.3711], ["N", 0.5, 0.3333, 0.3711], ["N", 0.6667, 0.6667, 0.3711], ["N", 0.8333, 1.0, 0.3711], ["N", 0.6667, 0.1667, 0.3711], ["N", 0.8333, 0.5, 0.3711], ["N", 0.0, 0.8333, 0.3711], ["N", 1.0, 0.3333, 0.3711], ["H", 0.3333, 1.0, 0.3488], ["H", 0.1667, 0.1667, 0.3488], ["H", 0.3333, 0.5, 0.3488], ["H", 0.5, 0.8333, 0.3488], ["H", 0.6667, 0.6667, 0.3488], ["H", 0.6667, 0.1667, 0.3488], ["H", 0.8333, 0.5, 0.3488], ["H", 0.0, 0.8333, 0.3488], ["H", 1.0, 0.3333, 0.3488], ["Ga", 0.9957, 0.4958, 0.0002], ["Ga", 0.1655, 0.8336, 0.0084], ["Ga", 0.999, 0.0018, 0.001], ["Ga", 0.1668, 0.3325, 0.9985], ["Ga", 0.3339, 0.6651, 0.9978], ["Ga", 0.3318, 0.1665, 0.0007], ["Ga", 0.5012, 0.4948, 0.9974], ["Ga", 0.6682, 0.8285, 0.9986], ["Ga", 0.5012, 0.9972, 0.9988], ["Ga", 0.6647, 0.3278, 0.9982], ["Ga", 0.8308, 0.6595, 0.0003], ["Ga", 0.8323, 0.164, 0.0007], ["N", 0.1665, 0.6652, 0.0135], ["N", 0.3348, 0.999, 0.0143], ["N", 0.1661, 0.167, 0.0146], ["N", 0.3339, 0.4991, 0.0126], ["N", 0.5001, 0.83, 0.0129], ["N", 0.5003, 0.3305, 0.0137], ["N", 0.666, 0.6628, 0.0137], ["N", 0.8303, 0.9959, 0.0144], ["N", 0.6647, 0.1635, 0.0141], ["N", 0.8299, 0.4937, 0.0143], ["N", 0.9974, 0.8317, 0.0146], ["N", 0.0007, 0.3321, 0.0141], ["Ga", 0.1671, 0.6642, 0.0571], ["Ga", 0.3362, 0.0023, 0.0574], ["Ga", 0.1668, 0.1675, 0.0566], ["Ga", 0.3339, 0.4996, 0.0554], ["Ga", 0.5004, 0.8329, 0.0556], ["Ga", 0.5011, 0.3342, 0.056], ["Ga", 0.6657, 0.666, 0.056], ["Ga", 0.8321, 0.9992, 0.0566], ["Ga", 0.6667, 0.167, 0.0562], ["Ga", 0.8323, 0.4985, 0.0564], ["Ga", 0.9975, 0.8331, 0.0576], ["Ga", 0.0005, 0.3327, 0.0563], ["N", 0.0, 0.5, 0.0705], ["N", 0.1667, 0.8333, 0.0705], ["N", 0.0, 0.0, 0.0705], ["N", 0.1667, 0.3333, 0.0705], ["N", 0.3333, 0.6667, 0.0705], ["N", 0.3333, 0.1667, 0.0705], ["N", 0.5, 0.5, 0.0705], ["N", 0.6667, 0.8333, 0.0705], ["N", 0.5, 0.0, 0.0705], ["N", 0.6667, 0.3333, 0.0705], ["N", 0.8333, 0.6667, 0.0705], ["N", 0.8333, 0.1667, 0.0705], ["Ga", 0.0, 0.5, 0.1132], ["Ga", 0.1667, 0.8333, 0.1132], ["Ga", 0.0, 0.0, 0.1132], ["Ga", 0.1667, 0.3333, 0.1132], ["Ga", 0.3333, 0.6667, 0.1132], ["Ga", 0.3333, 0.1667, 0.1132], ["Ga", 0.5, 0.5, 0.1132], ["Ga", 0.6667, 0.8333, 0.1132], ["Ga", 0.5, 0.0, 0.1132], ["Ga", 0.6667, 0.3333, 0.1132], ["Ga", 0.8333, 0.6667, 0.1132], ["Ga", 0.8333, 0.1667, 0.1132], ["N", 0.1667, 0.6667, 0.1271], ["N", 0.3333, 1.0, 0.1271], ["N", 0.1667, 0.1667, 0.1271], ["N", 0.3333, 0.5, 0.1271], ["N", 0.5, 0.8333, 0.1271], ["N", 0.5, 0.3333, 0.1271], ["N", 0.6667, 0.6667, 0.1271], ["N", 0.8333, 1.0, 0.1271], ["N", 0.6667, 0.1667, 0.1271], ["N", 0.8333, 0.5, 0.1271], ["N", 0.0, 0.8333, 0.1271], ["N", 1.0, 0.3333, 0.1271], ["Ga", 0.1667, 0.6667, 0.1698], ["Ga", 0.3333, 1.0, 0.1698], ["Ga", 0.1667, 0.1667, 0.1698], ["Ga", 0.3333, 0.5, 0.1698], ["Ga", 0.5, 0.8333, 0.1698], ["Ga", 0.5, 0.3333, 0.1698], ["Ga", 0.6667, 0.6667, 0.1698], ["Ga", 0.8333, 1.0, 0.1698], ["Ga", 0.6667, 0.1667, 0.1698], ["Ga", 0.8333, 0.5, 0.1698], ["Ga", 0.0, 0.8333, 0.1698], ["Ga", 1.0, 0.3333, 0.1698], ["N", 0.0, 0.5, 0.1837], ["N", 0.1667, 0.8333, 0.1837], ["N", 0.0, 0.0, 0.1837], ["N", 0.1667, 0.3333, 0.1837], ["N", 0.3333, 0.6667, 0.1837], ["N", 0.3333, 0.1667, 0.1837], ["N", 0.5, 0.5, 0.1837], ["N", 0.6667, 0.8333, 0.1837], ["N", 0.5, 0.0, 0.1837], ["N", 0.6667, 0.3333, 0.1837], ["N", 0.8333, 0.6667, 0.1837], ["N", 0.8333, 0.1667, 0.1837], ["Ga", 0.0, 0.5, 0.2264], ["Ga", 0.1667, 0.8333, 0.2264], ["Ga", 0.0, 0.0, 0.2264], ["Ga", 0.1667, 0.3333, 0.2264], ["Ga", 0.3333, 0.6667, 0.2264], ["Ga", 0.3333, 0.1667, 0.2264], ["Ga", 0.5, 0.5, 0.2264], ["Ga", 0.6667, 0.8333, 0.2264], ["Ga", 0.5, 0.0, 0.2264], ["Ga", 0.6667, 0.3333, 0.2264], ["Ga", 0.8333, 0.6667, 0.2264], ["Ga", 0.8333, 0.1667, 0.2264], ["N", 0.1667, 0.6667, 0.2403], ["N", 0.3333, 1.0, 0.2403], ["N", 0.1667, 0.1667, 0.2403], ["N", 0.3333, 0.5, 0.2403], ["N", 0.5, 0.8333, 0.2403], ["N", 0.5, 0.3333, 0.2403], ["N", 0.6667, 0.6667, 0.2403], ["N", 0.8333, 1.0, 0.2403], ["N", 0.6667, 0.1667, 0.2403], ["N", 0.8333, 0.5, 0.2403], ["N", 0.0, 0.8333, 0.2403], ["N", 1.0, 0.3333, 0.2403], ["H", 0.3333, 1.0, 0.2626], ["H", 0.1667, 0.1667, 0.2626], ["H", 0.3333, 0.5, 0.2626], ["H", 0.5, 0.8333, 0.2626], ["H", 0.6667, 0.6667, 0.2626], ["H", 0.6667, 0.1667, 0.2626], ["H", 0.8333, 0.5, 0.2626], ["H", 0.0, 0.8333, 0.2626], ["H", 1.0, 0.3333, 0.2626], ["O", 0.7106, 0.8141, 0.7706], ["Ho", 0.9147, 0.7484, 0.7408], ["Ho", 0.1532, 0.678, 0.9326], ["Ho", 0.1599, 0.148, 0.9341], ["Ho", 0.0304, 0.6597, 0.6776], ["Ho", 0.8534, 0.5027, 0.8155], ["O", 0.9974, 0.001, 0.9614], ["Ho", 0.5475, 0.6123, 0.7404], ["O", 0.6591, 0.3182, 0.9579], ["O", 0.0103, 0.6486, 0.8474], ["O", 0.3335, 0.9388, 0.8439], ["Ho", 0.489, 0.8186, 0.673], ["Ho", 0.4728, 0.8737, 0.8708], ["O", 0.6725, 0.8219, 0.9579], ["O", 0.4224, 0.5764, 0.7816], ["O", 0.7877, 0.1559, 0.6508], ["O", 0.0822, 0.316, 0.7183], ["O", 0.9068, 0.3379, 0.8449], ["O", 0.8566, 0.679, 0.6524], ["O", 0.9351, 0.0688, 0.8243], ["Ho", 0.5255, 0.7943, 0.7968], ["O", 0.5091, 0.4944, 0.9579], ["O", 0.0871, 0.8219, 0.9222], ["O", 0.7354, 0.703, 0.7113], ["O", 0.652, 0.0443, 0.7799], ["O", 0.0211, 0.9601, 0.7695], ["O", 0.3347, 0.1509, 0.6502], ["O", 0.9923, 0.981, 0.8953], ["O", 0.2931, 0.1164, 0.8999], ["O", 0.3337, 0.644, 0.651], ["Ho", 0.8754, 0.8371, 0.8062], ["O", 0.4389, 0.0297, 0.7172], ["O", 0.1537, 0.8327, 0.6482], ["Ho", 0.4823, 0.6377, 0.9334], ["O", 0.8466, 0.6556, 0.9611], ["O", 0.5211, 0.8111, 0.7232], ["Ho", 0.6464, 0.6809, 0.8693], ["O", 0.1747, 0.584, 0.7417], ["O", 0.7687, 0.6547, 0.9021], ["O", 0.2656, 0.1592, 0.7132], ["O", 0.8322, 0.1618, 0.9609], ["O", 0.8331, 0.1679, 0.901], ["O", 0.5664, 0.7846, 0.8399], ["Ho", 0.8686, 0.8669, 0.677], ["Ho", 0.0908, 0.1379, 0.7384], ["Ho", 0.2238, 0.524, 0.6937], ["O", 0.4562, 0.5363, 0.8893], ["O", 0.9545, 0.69, 0.786], ["Ho", 0.1666, 0.7825, 0.8137], ["O", 0.3377, 0.3011, 0.8342], ["O", 0.9967, 0.0464, 0.6509], ["O", 0.1565, 0.3206, 0.9583], ["O", 0.3257, 0.6699, 0.9574], ["O", 0.5692, 0.4378, 0.758], ["O", 0.4816, 0.9948, 0.6533], ["Ho", 0.8324, 0.1837, 0.8087], ["O", 0.4021, 0.5011, 0.7064], ["O", 0.1396, 0.2629, 0.7787], ["Ho", 0.9637, 0.1299, 0.8722], ["O", 0.9282, 0.3805, 0.7808], ["Ho", 0.1476, 0.9108, 0.8789], ["Ho", 0.6708, 0.0011, 0.9332], ["O", 0.5187, 0.4874, 0.6508], ["Ho", 0.6359, 0.1889, 0.6778], ["Ho", 0.4549, 0.2208, 0.7393], ["Ho", 0.0998, 0.5303, 0.8645], ["Ho", 0.7152, 0.9929, 0.7383], ["Ho", 0.3342, 0.8169, 0.738], ["O", 0.2623, 0.714, 0.8904], ["O", 0.5945, 0.3328, 0.896], ["Ho", 0.1731, 0.128, 0.8077], ["O", 0.3688, 0.1596, 0.7847], ["O", 0.0786, 0.9237, 0.8314], ["Ho", 0.8791, 0.8244, 0.9326], ["O", 0.1451, 0.2892, 0.8945], ["O", 0.5013, 0.0012, 0.9589], ["Ho", 0.4894, 0.0792, 0.8099], ["O", 0.8956, 0.0233, 0.7114], ["O", 0.6747, 0.8317, 0.653], ["O", 0.1779, 0.3423, 0.6551], ["O", 0.2, 0.5986, 0.8199], ["Ho", 0.3797, 0.3232, 0.8798], ["O", 0.6126, 0.8251, 0.9006], ["O", 0.3618, 0.8607, 0.7853], ["Ho", 0.9869, 0.3253, 0.9344], ["Ho", 0.1863, 0.478, 0.7817], ["Ho", 0.7074, 0.2362, 0.8739], ["Ho", 0.5179, 0.4226, 0.8038], ["Ho", 0.3502, 0.3215, 0.6766], ["O", 0.7708, 0.1945, 0.7145], ["Ho", 0.7771, 0.4923, 0.9279], ["O", 0.5482, 0.0525, 0.9002], ["O", 0.7108, 0.3707, 0.6503], ["O", 0.0503, 0.8513, 0.7035], ["Ho", 0.6846, 0.5179, 0.6806], ["O", 0.9989, 0.5001, 0.9604], ["O", 0.0081, 0.4513, 0.6807], ["Ho", 0.9341, 0.4051, 0.7315], ["O", 0.5464, 0.3144, 0.6978], ["O", 0.6396, 0.315, 0.8177], ["O", 0.8792, 0.5591, 0.7157], ["O", 0.9661, 0.4832, 0.905], ["Ho", 0.478, 0.1584, 0.9323], ["O", 0.6427, 0.0749, 0.8408], ["O", 0.7102, 0.6114, 0.8245], ["Ho", 0.2713, 0.9824, 0.682], ["O", 0.2582, 0.7555, 0.6937], ["O", 0.3198, 0.1517, 0.9612], ["Ho", 0.9654, 0.2116, 0.6774]]}, "structure_after_r2scan": {"lattice_angstrom": [[9.567, 5.524, 0.0], [-9.567, 5.524, 0.0], [0.0, 0.0, 45.891]], "sites_fractional": [["Ga", 0.9995, 0.4991, 0.6052], ["Ga", 0.1655, 0.8387, 0.6104], ["Ga", 0.0021, 0.0124, 0.6123], ["Ga", 0.1716, 0.337, 0.6145], ["Ga", 0.3325, 0.6629, 0.6117], ["Ga", 0.3355, 0.1667, 0.612], ["Ga", 0.5038, 0.5018, 0.6122], ["Ga", 0.6697, 0.8354, 0.6125], ["Ga", 0.496, 0.0024, 0.6123], ["Ga", 0.6696, 0.3405, 0.6118], ["Ga", 0.8385, 0.6742, 0.6123], ["Ga", 0.8216, 0.1628, 0.6122], ["N", 0.1669, 0.6679, 0.5976], ["N", 0.3331, 0.001, 0.5967], ["N", 0.1711, 0.1733, 0.5981], ["N", 0.3346, 0.4988, 0.5977], ["N", 0.5, 0.8351, 0.599], ["N", 0.5014, 0.3346, 0.5974], ["N", 0.6697, 0.6691, 0.598], ["N", 0.8312, 0.0031, 0.5973], ["N", 0.6612, 0.1694, 0.5973], ["N", 0.837, 0.5071, 0.597], ["N", 0.9993, 0.8421, 0.5975], ["N", 0.9992, 0.3305, 0.5993], ["Ga", 0.1683, 0.6684, 0.5543], ["Ga", 0.3341, 0.001, 0.5547], ["Ga", 0.1676, 0.1676, 0.5556], ["Ga", 0.3335, 0.499, 0.5554], ["Ga", 0.5007, 0.8342, 0.5557], ["Ga", 0.4997, 0.3332, 0.5553], ["Ga", 0.6668, 0.667, 0.5554], ["Ga", 0.8329, 0.9998, 0.5552], ["Ga", 0.6653, 0.1667, 0.5551], ["Ga", 0.8321, 0.501, 0.5542], ["Ga", 0.9993, 0.8349, 0.5552], ["Ga", 0.0003, 0.3308, 0.555], ["N", 0.0, 0.5, 0.5409], ["N", 0.1667, 0.8333, 0.5409], ["N", 0.0, 0.0, 0.5409], ["N", 0.1667, 0.3333, 0.5409], ["N", 0.3333, 0.6667, 0.5409], ["N", 0.3333, 0.1667, 0.5409], ["N", 0.5, 0.5, 0.5409], ["N", 0.6667, 0.8333, 0.5409], ["N", 0.5, 0.0, 0.5409], ["N", 0.6667, 0.3333, 0.5409], ["N", 0.8333, 0.6667, 0.5409], ["N", 0.8333, 0.1667, 0.5409], ["Ga", 0.0, 0.5, 0.4982], ["Ga", 0.1667, 0.8333, 0.4982], ["Ga", 0.0, 0.0, 0.4982], ["Ga", 0.1667, 0.3333, 0.4982], ["Ga", 0.3333, 0.6667, 0.4982], ["Ga", 0.3333, 0.1667, 0.4982], ["Ga", 0.5, 0.5, 0.4982], ["Ga", 0.6667, 0.8333, 0.4982], ["Ga", 0.5, 0.0, 0.4982], ["Ga", 0.6667, 0.3333, 0.4982], ["Ga", 0.8333, 0.6667, 0.4982], ["Ga", 0.8333, 0.1667, 0.4982], ["N", 0.1667, 0.6667, 0.4843], ["N", 0.3333, 1.0, 0.4843], ["N", 0.1667, 0.1667, 0.4843], ["N", 0.3333, 0.5, 0.4843], ["N", 0.5, 0.8333, 0.4843], ["N", 0.5, 0.3333, 0.4843], ["N", 0.6667, 0.6667, 0.4843], ["N", 0.8333, 1.0, 0.4843], ["N", 0.6667, 0.1667, 0.4843], ["N", 0.8333, 0.5, 0.4843], ["N", 0.0, 0.8333, 0.4843], ["N", 1.0, 0.3333, 0.4843], ["Ga", 0.1667, 0.6667, 0.4416], ["Ga", 0.3333, 1.0, 0.4416], ["Ga", 0.1667, 0.1667, 0.4416], ["Ga", 0.3333, 0.5, 0.4416], ["Ga", 0.5, 0.8333, 0.4416], ["Ga", 0.5, 0.3333, 0.4416], ["Ga", 0.6667, 0.6667, 0.4416], ["Ga", 0.8333, 1.0, 0.4416], ["Ga", 0.6667, 0.1667, 0.4416], ["Ga", 0.8333, 0.5, 0.4416], ["Ga", 0.0, 0.8333, 0.4416], ["Ga", 1.0, 0.3333, 0.4416], ["N", 0.0, 0.5, 0.4277], ["N", 0.1667, 0.8333, 0.4277], ["N", 0.0, 0.0, 0.4277], ["N", 0.1667, 0.3333, 0.4277], ["N", 0.3333, 0.6667, 0.4277], ["N", 0.3333, 0.1667, 0.4277], ["N", 0.5, 0.5, 0.4277], ["N", 0.6667, 0.8333, 0.4277], ["N", 0.5, 0.0, 0.4277], ["N", 0.6667, 0.3333, 0.4277], ["N", 0.8333, 0.6667, 0.4277], ["N", 0.8333, 0.1667, 0.4277], ["Ga", 0.0, 0.5, 0.385], ["Ga", 0.1667, 0.8333, 0.385], ["Ga", 0.0, 0.0, 0.385], ["Ga", 0.1667, 0.3333, 0.385], ["Ga", 0.3333, 0.6667, 0.385], ["Ga", 0.3333, 0.1667, 0.385], ["Ga", 0.5, 0.5, 0.385], ["Ga", 0.6667, 0.8333, 0.385], ["Ga", 0.5, 0.0, 0.385], ["Ga", 0.6667, 0.3333, 0.385], ["Ga", 0.8333, 0.6667, 0.385], ["Ga", 0.8333, 0.1667, 0.385], ["N", 0.1667, 0.6667, 0.3711], ["N", 0.3333, 1.0, 0.3711], ["N", 0.1667, 0.1667, 0.3711], ["N", 0.3333, 0.5, 0.3711], ["N", 0.5, 0.8333, 0.3711], ["N", 0.5, 0.3333, 0.3711], ["N", 0.6667, 0.6667, 0.3711], ["N", 0.8333, 1.0, 0.3711], ["N", 0.6667, 0.1667, 0.3711], ["N", 0.8333, 0.5, 0.3711], ["N", 0.0, 0.8333, 0.3711], ["N", 1.0, 0.3333, 0.3711], ["H", 0.3333, 1.0, 0.3488], ["H", 0.1667, 0.1667, 0.3488], ["H", 0.3333, 0.5, 0.3488], ["H", 0.5, 0.8333, 0.3488], ["H", 0.6667, 0.6667, 0.3488], ["H", 0.6667, 0.1667, 0.3488], ["H", 0.8333, 0.5, 0.3488], ["H", 0.0, 0.8333, 0.3488], ["H", 1.0, 0.3333, 0.3488], ["Ga", 0.9967, 0.4953, 0.9999], ["Ga", 0.1664, 0.8338, 0.0081], ["Ga", 0.9989, 0.0005, 0.0008], ["Ga", 0.167, 0.3307, 0.9982], ["Ga", 0.3342, 0.6646, 0.9972], ["Ga", 0.333, 0.1662, 0.0004], ["Ga", 0.5013, 0.4956, 0.9976], ["Ga", 0.6688, 0.8287, 0.9983], ["Ga", 0.5026, 0.9977, 0.9985], ["Ga", 0.6651, 0.3284, 0.9979], ["Ga", 0.8314, 0.6592, 0.0], ["Ga", 0.8329, 0.1645, 0.0003], ["N", 0.1674, 0.6652, 0.0132], ["N", 0.3363, 0.9991, 0.0141], ["N", 0.1667, 0.1657, 0.0143], ["N", 0.3333, 0.4986, 0.0124], ["N", 0.5005, 0.8296, 0.0125], ["N", 0.5008, 0.3309, 0.0136], ["N", 0.6672, 0.6636, 0.0136], ["N", 0.8309, 0.9965, 0.0141], ["N", 0.6659, 0.1643, 0.0138], ["N", 0.8311, 0.4938, 0.0141], ["N", 0.9977, 0.831, 0.0145], ["N", 0.0015, 0.3315, 0.0138], ["Ga", 0.1672, 0.6642, 0.0569], ["Ga", 0.3364, 0.0024, 0.0572], ["Ga", 0.1669, 0.1675, 0.0564], ["Ga", 0.3336, 0.4995, 0.0552], ["Ga", 0.5004, 0.8328, 0.0554], ["Ga", 0.5011, 0.3342, 0.0559], ["Ga", 0.666, 0.6662, 0.0559], ["Ga", 0.832, 0.9993, 0.0563], ["Ga", 0.6668, 0.1671, 0.056], ["Ga", 0.8322, 0.4984, 0.0562], ["Ga", 0.9974, 0.833, 0.0574], ["Ga", 0.0005, 0.3325, 0.0561], ["N", 0.0, 0.5, 0.0705], ["N", 0.1667, 0.8333, 0.0705], ["N", 0.0, 0.0, 0.0705], ["N", 0.1667, 0.3333, 0.0705], ["N", 0.3333, 0.6667, 0.0705], ["N", 0.3333, 0.1667, 0.0705], ["N", 0.5, 0.5, 0.0705], ["N", 0.6667, 0.8333, 0.0705], ["N", 0.5, 0.0, 0.0705], ["N", 0.6667, 0.3333, 0.0705], ["N", 0.8333, 0.6667, 0.0705], ["N", 0.8333, 0.1667, 0.0705], ["Ga", 0.0, 0.5, 0.1132], ["Ga", 0.1667, 0.8333, 0.1132], ["Ga", 0.0, 0.0, 0.1132], ["Ga", 0.1667, 0.3333, 0.1132], ["Ga", 0.3333, 0.6667, 0.1132], ["Ga", 0.3333, 0.1667, 0.1132], ["Ga", 0.5, 0.5, 0.1132], ["Ga", 0.6667, 0.8333, 0.1132], ["Ga", 0.5, 0.0, 0.1132], ["Ga", 0.6667, 0.3333, 0.1132], ["Ga", 0.8333, 0.6667, 0.1132], ["Ga", 0.8333, 0.1667, 0.1132], ["N", 0.1667, 0.6667, 0.1271], ["N", 0.3333, 1.0, 0.1271], ["N", 0.1667, 0.1667, 0.1271], ["N", 0.3333, 0.5, 0.1271], ["N", 0.5, 0.8333, 0.1271], ["N", 0.5, 0.3333, 0.1271], ["N", 0.6667, 0.6667, 0.1271], ["N", 0.8333, 1.0, 0.1271], ["N", 0.6667, 0.1667, 0.1271], ["N", 0.8333, 0.5, 0.1271], ["N", 0.0, 0.8333, 0.1271], ["N", 1.0, 0.3333, 0.1271], ["Ga", 0.1667, 0.6667, 0.1698], ["Ga", 0.3333, 1.0, 0.1698], ["Ga", 0.1667, 0.1667, 0.1698], ["Ga", 0.3333, 0.5, 0.1698], ["Ga", 0.5, 0.8333, 0.1698], ["Ga", 0.5, 0.3333, 0.1698], ["Ga", 0.6667, 0.6667, 0.1698], ["Ga", 0.8333, 1.0, 0.1698], ["Ga", 0.6667, 0.1667, 0.1698], ["Ga", 0.8333, 0.5, 0.1698], ["Ga", 0.0, 0.8333, 0.1698], ["Ga", 1.0, 0.3333, 0.1698], ["N", 0.0, 0.5, 0.1837], ["N", 0.1667, 0.8333, 0.1837], ["N", 0.0, 0.0, 0.1837], ["N", 0.1667, 0.3333, 0.1837], ["N", 0.3333, 0.6667, 0.1837], ["N", 0.3333, 0.1667, 0.1837], ["N", 0.5, 0.5, 0.1837], ["N", 0.6667, 0.8333, 0.1837], ["N", 0.5, 0.0, 0.1837], ["N", 0.6667, 0.3333, 0.1837], ["N", 0.8333, 0.6667, 0.1837], ["N", 0.8333, 0.1667, 0.1837], ["Ga", 0.0, 0.5, 0.2264], ["Ga", 0.1667, 0.8333, 0.2264], ["Ga", 0.0, 0.0, 0.2264], ["Ga", 0.1667, 0.3333, 0.2264], ["Ga", 0.3333, 0.6667, 0.2264], ["Ga", 0.3333, 0.1667, 0.2264], ["Ga", 0.5, 0.5, 0.2264], ["Ga", 0.6667, 0.8333, 0.2264], ["Ga", 0.5, 0.0, 0.2264], ["Ga", 0.6667, 0.3333, 0.2264], ["Ga", 0.8333, 0.6667, 0.2264], ["Ga", 0.8333, 0.1667, 0.2264], ["N", 0.1667, 0.6667, 0.2403], ["N", 0.3333, 1.0, 0.2403], ["N", 0.1667, 0.1667, 0.2403], ["N", 0.3333, 0.5, 0.2403], ["N", 0.5, 0.8333, 0.2403], ["N", 0.5, 0.3333, 0.2403], ["N", 0.6667, 0.6667, 0.2403], ["N", 0.8333, 1.0, 0.2403], ["N", 0.6667, 0.1667, 0.2403], ["N", 0.8333, 0.5, 0.2403], ["N", 0.0, 0.8333, 0.2403], ["N", 1.0, 0.3333, 0.2403], ["H", 0.3333, 1.0, 0.2626], ["H", 0.1667, 0.1667, 0.2626], ["H", 0.3333, 0.5, 0.2626], ["H", 0.5, 0.8333, 0.2626], ["H", 0.6667, 0.6667, 0.2626], ["H", 0.6667, 0.1667, 0.2626], ["H", 0.8333, 0.5, 0.2626], ["H", 0.0, 0.8333, 0.2626], ["H", 1.0, 0.3333, 0.2626], ["O", 0.7111, 0.8172, 0.7713], ["Ho", 0.9116, 0.7573, 0.7405], ["Ho", 0.1509, 0.6736, 0.9316], ["Ho", 0.1597, 0.138, 0.9342], ["Ho", 0.0311, 0.6694, 0.6791], ["Ho", 0.8647, 0.517, 0.8157], ["O", 0.9958, 0.9939, 0.9613], ["Ho", 0.5425, 0.6246, 0.7397], ["O", 0.6586, 0.3204, 0.9577], ["O", 0.0189, 0.6776, 0.8496], ["O", 0.3348, 0.9411, 0.8437], ["Ho", 0.4877, 0.8216, 0.6725], ["Ho", 0.4727, 0.8773, 0.8705], ["O", 0.6739, 0.8234, 0.9573], ["O", 0.3965, 0.6491, 0.7689], ["O", 0.7858, 0.1613, 0.6512], ["O", 0.0748, 0.324, 0.7185], ["O", 0.9002, 0.3586, 0.8444], ["O", 0.8575, 0.6836, 0.6532], ["O", 0.9375, 0.0859, 0.824], ["Ho", 0.5378, 0.8211, 0.7958], ["O", 0.5085, 0.4986, 0.9583], ["O", 0.0816, 0.8153, 0.9218], ["O", 0.7328, 0.7095, 0.7116], ["O", 0.6569, 0.0514, 0.7802], ["O", 0.0219, 0.9754, 0.7697], ["O", 0.3379, 0.1563, 0.6519], ["O", 0.9899, 0.9725, 0.8949], ["O", 0.2952, 0.1111, 0.9001], ["O", 0.3303, 0.646, 0.6511], ["Ho", 0.8812, 0.8488, 0.8057], ["O", 0.4278, 0.0311, 0.7199], ["O", 0.1553, 0.8384, 0.6493], ["Ho", 0.488, 0.6419, 0.9331], ["O", 0.8466, 0.6527, 0.9608], ["O", 0.5368, 0.8332, 0.7202], ["Ho", 0.6377, 0.6785, 0.869], ["O", 0.1491, 0.5891, 0.7387], ["O", 0.7517, 0.6483, 0.9033], ["O", 0.2639, 0.1689, 0.7141], ["O", 0.8335, 0.1636, 0.9603], ["O", 0.8408, 0.1688, 0.9003], ["O", 0.5455, 0.7723, 0.8391], ["Ho", 0.8648, 0.8713, 0.6772], ["Ho", 0.091, 0.1516, 0.7386], ["Ho", 0.2173, 0.5289, 0.6924], ["O", 0.4532, 0.5342, 0.89], ["O", 0.9548, 0.7055, 0.7864], ["Ho", 0.168, 0.7989, 0.8126], ["O", 0.3446, 0.3096, 0.8352], ["O", 0.9926, 0.0504, 0.6512], ["O", 0.153, 0.3099, 0.9581], ["O", 0.3263, 0.6683, 0.9565], ["O", 0.5434, 0.4461, 0.7599], ["O", 0.4827, 0.9984, 0.6537], ["Ho", 0.8301, 0.199, 0.8092], ["O", 0.3963, 0.5108, 0.706], ["O", 0.1553, 0.2837, 0.7778], ["Ho", 0.9678, 0.1236, 0.8724], ["O", 0.9251, 0.3843, 0.7789], ["Ho", 0.1454, 0.9047, 0.8782], ["Ho", 0.674, 0.0016, 0.9326], ["O", 0.5176, 0.4911, 0.6516], ["Ho", 0.6308, 0.1924, 0.6777], ["Ho", 0.4467, 0.2241, 0.74], ["Ho", 0.0955, 0.5463, 0.8634], ["Ho", 0.7203, 0.0061, 0.7376], ["Ho", 0.3412, 0.8086, 0.7391], ["O", 0.2609, 0.7213, 0.8895], ["O", 0.5985, 0.3304, 0.8965], ["Ho", 0.1778, 0.1452, 0.8074], ["O", 0.3759, 0.1737, 0.787], ["O", 0.0841, 0.9415, 0.8308], ["Ho", 0.8784, 0.8197, 0.932], ["O", 0.1506, 0.2757, 0.8947], ["O", 0.508, 0.0042, 0.9586], ["Ho", 0.4885, 0.0822, 0.8098], ["O", 0.8983, 0.0312, 0.7113], ["O", 0.6744, 0.8348, 0.653], ["O", 0.1762, 0.3444, 0.6558], ["O", 0.1607, 0.5954, 0.8162], ["Ho", 0.3715, 0.3201, 0.8809], ["O", 0.6126, 0.8266, 0.8993], ["O", 0.3637, 0.8813, 0.7853], ["Ho", 0.9908, 0.3238, 0.9343], ["Ho", 0.1723, 0.4892, 0.7778], ["Ho", 0.7124, 0.2369, 0.8749], ["Ho", 0.5283, 0.4117, 0.8057], ["Ho", 0.3508, 0.329, 0.6774], ["O", 0.7671, 0.1983, 0.7134], ["Ho", 0.776, 0.4915, 0.9274], ["O", 0.555, 0.0539, 0.9004], ["O", 0.7028, 0.3723, 0.6508], ["O", 0.0483, 0.8575, 0.7039], ["Ho", 0.6849, 0.5227, 0.6812], ["O", 0.0029, 0.4967, 0.9601], ["O", 0.0023, 0.4575, 0.6793], ["Ho", 0.9264, 0.4111, 0.7299], ["O", 0.5472, 0.3213, 0.6996], ["O", 0.6548, 0.3188, 0.8139], ["O", 0.8723, 0.5668, 0.7156], ["O", 0.9711, 0.4859, 0.9049], ["Ho", 0.4809, 0.1579, 0.9318], ["O", 0.6427, 0.0794, 0.8409], ["O", 0.7125, 0.6096, 0.8254], ["Ho", 0.27, 0.9851, 0.6839], ["O", 0.2636, 0.7629, 0.6942], ["O", 0.3218, 0.1484, 0.9609], ["Ho", 0.9628, 0.2157, 0.6774]]}, "definitions": "The barrier for holes is the channel's valence edge less the insulator's, and that for electrons is the insulator's conduction edge less the channel's. By our own rule, the glass's valence edge passes over one filled level for every 20 anions, which in oxides usually puts it 0.2 to 0.7 eV under the highest, and with nitrogen can put it further. Its conduction edge passes over up to as many empty levels that are spread over fewer than ten atoms.", "run_times": ["r²SCAN and HSE06 on the channel's crystal in our DFT code (4 atoms): 11 s on 16 vCPUs (Intel Xeon).", "melt, quench and vibrations of the glass with PET-MAD, 6 runs (95 atoms): 888 to 1,069 s each on 4 vCPUs (Intel Xeon).", "r²SCAN relaxation of the glass in our DFT code, 6 runs (95 atoms): 86 to 418 s each on 16 vCPUs (AMD EPYC).", "levels of the glass in our DFT code, once with HSE06 and twice with dielectric-dependent PBE0, 6 runs (95 atoms): 182 to 625 s each on 16 vCPUs (AMD EPYC, Intel Xeon).", "melt and quench of the insulator on the channel with PET-MAD, 10 runs (277 atoms): 748 to 1,591 s each on 16 vCPUs (AMD EPYC, Intel Xeon).", "r²SCAN relaxation of the stack in our DFT code, 10 runs (367 atoms): 427 to 1,681 s each on 16 vCPUs (Intel Xeon)."]}